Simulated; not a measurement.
{"formula": "VAtO5", "space_group": "Cc", "property": "spin–orbit splittings at the band edges", "method": {"name": "r²SCAN with spin–orbit coupling", "program": "dft", "known_error": "In our tests on 11 semiconductors with no atom heavier than tellurium, r²SCAN's split-off energies were typically 5% under the measured ones (in Carrier and Wei, arXiv:cond-mat/0403409), while its gaps are usually too narrow, and its spin splittings have had only one test against measurement (Sakano et al., arXiv:1205.3005)."}, "notes": ["The bands, and so the gap, were made self-consistent with spin–orbit coupling, with no atom moved.", "Coordinates of k are in the reciprocal axes of the conventional cell.", "The remaining notes are on the crystal's structure and ground state.", "Nearly all the compounds of At from which the hull is built are copies of like elements' compounds, so a missing competing phase is likelier than usual.", "Spin–orbit coupling, left out unless a result names it, is strong in At. In our r²SCAN tests it raised four astatides' formation energies by 0.2 eV per At atom, lowered KAtF₄'s by as much, and narrowed the astatides' gaps by up to 0.9 eV.", "The gap in r²SCAN+rVV10 is typically 20 to 30% too narrow, by our tests."], "caution": "The crystal's structure or ground state is in some doubt; see the notes after the results.", "values": {"r²SCAN_gap_without_the_coupling_eV": 1.73, "r²SCAN_gap_with_the_coupling_eV": 1.71, "valence_top_at": "near k = (0.47, 0.39, 0.01)", "conduction_bottom_at": "near k = (0.48, 0.5, 0.02)", "valence_spin_splitting_meV": 10, "valence_spin_splitting_coefficient_α_eV_Å": 0.09, "conduction_spin_splitting_meV": 16, "conduction_spin_splitting_coefficient_α_eV_Å": 0.45}, "structure": {"cell": {"a": 9.29, "b": 6.198, "c": 7.09, "beta": 112.91}, "sites": [["V", "4a", 0, -0.0012, 0], ["At", "4a", 0.0149, 0.5416, 0.2617], ["O", "4a", 0.0462, 0.2941, 0.4779], ["O", "4a", 0.0405, 0.0705, 0.7701], ["O", "4a", 0.0334, 0.2959, 0.0626], ["O", "4a", 0.3138, 0.5084, 0.402], ["O", "4a", 0.2972, 0.0376, 0.1519]], "relaxed_in": "r²SCAN+rVV10", "starting_structure": "a guess, made by putting other elements into another crystal's structure, with its cell estimated from like compounds, by learned potentials and a fit to DFT's volumes"}, "ground_state": {"method": "r²SCAN+rVV10", "program": "dft", "energy_above_hull_meV_per_atom": 39, "magnetic_order": "none"}, "notes_on_the_results": {"notes": ["Without the coupling, neither edge is a threefold level that lies clear of the other bands, so no split-off energy is given.", "Spins at the valence edge: the band's two branches lie 9.9 meV apart. The edge lies 0.118 Å⁻¹ from the zone-boundary point k = (0.5, 0.5, 0), where time reversal makes them meet, and 6.9 meV higher than the band there. Near that point they part by 2αk, with a linear coefficient α of 0.09 eV Å roughly along [0 1 2] and under 0.05 across it. The spins mix Rashba's pattern with a radial one. Their component along any one axis makes up at most 72% of their squared length, with each direction of k weighted by its splitting squared. The points that are equivalent to it, or nearly, have other axes, and over them all the share is 60%. Rashba's pattern makes up 62% of the spins' squared length, with the same weights.", "Spins at the conduction edge: the band's two branches lie 16 meV apart. The edge lies 0.020 Å⁻¹ from the zone-boundary point k = (0.5, 0.5, 0), where time reversal makes them meet, and 4.1 meV lower than the band there. Near that point they part by 2αk, with a linear coefficient α of 0.45 eV Å along [0 0 1] and next to nothing across it. The spins keep mostly to one axis, roughly along [0 1 0]. Their component along it makes up 100% of their squared length, with each direction of k weighted by its splitting squared. Rashba's pattern makes up 50% of the spins' squared length, with the same weights.", "The remaining notes are on the crystal's structure and ground state.", "The crystal's strongest bonds, judged by their lengths, formed layers before its relaxation, and now form a three-dimensional network."]}, "run_times": {"this_property": ["r²SCAN single point, 2 runs (14 atoms): 21 s (48 k-points) and 68 s (192 k-points) on 4 vCPUs (Intel Xeon).", "r²SCAN single point with band energies (14 atoms, 48 k-points, bands at 117 k-points): 14 s on 16 vCPUs (AMD EPYC).", "r²SCAN single point with band energies, 2 runs (14 atoms, 48 k-points): 41 s (bands at 30 k-points) and 53 s (bands at 54 k-points) on 4 vCPUs (Intel Xeon).", "r²SCAN+SOC single point with band energies (14 atoms, 48 k-points, with a search for the band edges over many further k-points): 8.1 min on 16 vCPUs (Intel Xeon).", "Together these used 2.4 vCPU-hours."]}}